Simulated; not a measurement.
{"formula": "Mn3ZnCN", "space_group": "P-3m1", "property": "orbital make-up of the electronic states", "method": {"name": "r²SCAN, with Löwdin's projections of the states", "program": "our DFT code", "known_error": "In our tests on 61 crystals, our DFT code and VASP agreed within 0.05 eV on a centre and 1 point on a share nine times in ten, but another choice of orbitals often changes a share by 10 to 60% of itself, and typically moves a centre by 0.1 eV, or by 0.3 for an early metal's d and 0.7 for a metal's p."}, "notes": ["Our DFT code projects the states on free atoms' orbitals, made orthogonal by Löwdin's method, and our own script averages over energy, so counts and shares are approximate.", "A shell's centre is the mean energy of the middle 80% of its filled states, over all its element's atoms, and its marks are the means around their 10% and 90% points. Its count includes its share of the bonds, so a formally empty shell has one too.", "What a shell has below the lowest energy that is counted, as in the 2s bands of N, O and F, is left out, so its count can be short.", "In our tests against measurement (in arXiv:1505.05245 and arXiv:2007.11150), r²SCAN put the d states of Zn and Cd 1.6 to 3.2 eV too high.", "Energies are from the Fermi level, and states are counted down to −12 eV, or −17 for Zn 3d. A shell may have gaps between its marks, so its centre is a mean and needn't be a level. Weight in a distant band can pull a mark far out, and the centre too.", "Densities of states are of both spins, and are converged to about 5%, except beside narrow peaks and in dips. Those at the Fermi level are averaged over about 0.1 eV, so beside a steep edge they take in its tail.", "The rest of the states lies in shells that aren't named, such as most elements' outer s, or in no orbital, as between the atoms. Most metals' empty p shells aren't projected on, so their neighbours' counts and shares take in part of that weight.", "The remaining notes are on the crystal's structure and ground state.", "r²SCAN can give a metal moments that are too large, or that the real one lacks, and can choose the wrong order.", "r²SCAN's large moments on Mn made several metals' volumes over 5% too large in our tests."], "caution": "The crystal's structure or ground state is in some doubt; see the notes after the results.", "structure": {"cell": {"a": 2.893, "c": 17.762}, "sites": [["Mn", "1a", 0, 0, 0], ["Mn", "1b", 0, 0, 0.5], ["Mn", "2d", "1/3", "2/3", 0.1284], ["Mn", "2d", "1/3", "2/3", 0.3665], ["Zn", "2c", 0, 0, 0.2464], ["C", "2d", "1/3", "2/3", 0.9296], ["N", "2d", "1/3", "2/3", 0.5688]], "relaxed_in": "r²SCAN", "starting_structure": "a calculated one from the Open Quantum Materials Database"}, "values": {"filled_shells": {"Mn 3d": {"electrons_per_atom": 5.5, "centre_eV": -3.25, "lower_mark_eV": -6.2, "upper_mark_eV": -1.0}, "Zn 3d": {"electrons_per_atom": 10.0, "centre_eV": -7.42, "lower_mark_eV": -7.8, "upper_mark_eV": -7.0}, "C 2p": {"electrons_per_atom": 3.4, "centre_eV": -4.65, "lower_mark_eV": -6.7, "upper_mark_eV": -1.6}, "N 2p": {"electrons_per_atom": 4.4, "centre_eV": -5.59, "lower_mark_eV": -7.7, "upper_mark_eV": -2.1}}, "states_at_the_fermi_level_per_eV_per_atom": 0.32, "mean_states_per_eV_per_atom_in_ranges_from_the_fermi_level": {"−1.5 to 0 eV": 0.43, "−0.3 to 0 eV": 0.36, "0 to 0.3 eV": 0.31, "0 to 1.5 eV": 0.49}, "shares_at_the_fermi_level_percent": {"Mn 3d": 69, "N 2p": 8, "C 2p": 6, "the rest": 17}, "states_at_the_fermi_level_per_eV_per_atom_of_its_element": {"Mn 3d": 0.44, "Zn 3d": 0.008, "C 2p": 0.11, "N 2p": 0.15}}, "ground_state": {"method": "r²SCAN", "program": "our DFT code", "energy_above_hull_meV_per_atom": 70, "magnetic_order": "antiferromagnetic"}, "notes_on_the_results": {"notes": ["Within 1.5 eV of the Fermi level the density of states, per eV and atom and averaged over about 0.1 eV, is highest (0.87) at +1.25 eV. Within 1.5 eV of the Fermi level it is lowest (0.30) at +0.20 eV.", "The remaining notes are on the crystal's structure and ground state.", "In its magnetic order, a distortion strains the crystal by up to 2.2% and shifts atoms by up to 0.05 Å, which is averaged out in the structure that is given."]}, "run_times": {"this_property": ["Our DFT code, r²SCAN single point with density of states (24 atoms, 252 k-points, 1,144-point k-mesh for the density of states, spin-polarised): 2.5 min on 16 vCPUs (Intel Xeon)."]}}